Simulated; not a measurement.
{"formula": "CuSe", "space_group": "P6_3/mmc", "property": "an error bar on a formation energy", "method": {"name": "BEEF-vdW's ensemble, starting from the crystal as relaxed in r²SCAN", "program": "VASP 6.6.1", "settings": {"compare": "elements"}, "run_in": "BEEF-vdW", "as_run": ["Energies in BEEF-vdW, by VASP. Each spread is one standard deviation over its ensemble of functionals, with the structures and densities held.", "The crystal was relaxed again in BEEF-vdW, without spin, as its ground state had no moments, and its volume grew by 7.0%."], "by_quantity": ["formation energy: BEEF-vdW, with its ensemble's spread"], "in_general": "The crystal, its elements and competing phases are relaxed in BEEF-vdW, which has an ensemble of variants (Wellendorff et al., 2012). All variants are GGAs with the same dispersion, so their spread misses shared errors. Of our 124 nonmagnetic compounds, 65% had a measured enthalpy within one spread. BEEF-vdW's formation enthalpies averaged 0.18 eV per atom too shallow for insulators, 0.12 for carbides, nitrides and borides, and about right for intermetallics. VASP gives the energies, their parts, forces and stresses, and ASE makes the ensemble's members from the parts. Our own scripts step the structures to their minima, take differences between phases, and work out the members' spread and shares."}, "notes": ["Energies in BEEF-vdW, by VASP. Each spread is one standard deviation over its ensemble of functionals, with the structures and densities held.", "It wasn't set against any competing phase."], "values": {"formation_energy_in_BEEF-vdW_in_eV_per_atom": -0.124, "spread_of_the_formation_energy_over_BEEF-vdW's_ensemble_in_eV_per_atom": 0.073}, "structure": {"cell": {"a": 3.985, "c": 17.352}, "sites": [["Cu", "2c", "1/3", "2/3", 0.25], ["Cu", "4f", "1/3", "2/3", 0.6078], ["Se", "2d", "1/3", "2/3", 0.75], ["Se", "4e", 0, 0, 0.0693]], "relaxed_in": "r²SCAN", "starting_structure": "a calculated one from the Materials Project"}, "notes_on_the_results": {"notes": ["The crystal was relaxed again in BEEF-vdW, without spin, as its ground state had no moments, and its volume grew by 7.0%.", "Formation energy: −0.124 eV per atom, with a spread of 0.073, from fcc Cu (space group Fm-3m) and trigonal Se (space group P3_121)."], "on_the_method": {"uncertainty_of_the_calculation": {"formation energy": "0.07 eV per atom"}}}, "run_times": {"this_calculation": ["VASP, BEEF-vdW single point, 2 runs (12 atoms): 78 s (50 k-points, light settings) and 2.3 min (300 k-points) on 16 vCPUs (AMD EPYC).", "The learned potential PET-OMat, finite-difference Hessian to precondition DFT's relaxation (12 atoms): 8 s on 4 vCPUs (AMD EPYC).", "VASP, BEEF-vdW relaxation (12 atoms, 128 k-points, 4 steps): 5.6 min on 16 vCPUs (AMD EPYC).", "VASP, BEEF-vdW single point with its error ensemble, 3 runs: from 12 s (1 atom, 20×20×20 k-mesh) to 99 s (12 atoms, 300 k-points) on 16 vCPUs, summing to 2.1 min.", "Together these used 3.0 vCPU-hours."]}}